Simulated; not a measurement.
{"formula": "Sr2GeF8", "space_group": "C2/m", "property": "surface energy and band edges", "of": {"face": "(1 0 0)", "termination": "Sr, with 3 F at 0.45 Å beneath it as cut"}, "method": {"name": "r²SCAN on a slab, with HSE06 for the band edges that are marked so", "program": "dft", "known_error": "In our tests on ten faces, ionisation energies were on average 0.4 eV off in HSE06 and 0.8 in r²SCAN, and up to 1.1 and 1.7 too low (MgO), and seven faces' affinities 0.3 and 0.4 eV off on average, and up to 0.9 and 1.2; the surface energy is untested."}, "notes": ["The band edges are the crystal's own, and leave out the face's states in the gap.", "The cut breaks 17.2 Sr–F (2.49 to 2.66 Å) bonds per nm², for the two new faces together.", "The slab is bare and stoichiometric. A learned potential (PET-OMat) chose its cut and starting positions, from which r²SCAN relaxed it, with its middle held. A reconstruction may have been missed.", "The remaining notes are on the crystal's structure and ground state.", "The gap of a halide in r²SCAN is typically 25 to 35% too narrow, by our tests."], "caution": "Some of these results are doubtful; see the notes after them.", "structure": {"cell": {"a": 9.854, "b": 7.479, "c": 4.677, "beta": 109.62}, "sites": [["Sr", "4i", 0.336, 0, 0.644], ["Ge", "2a", 0, 0, 0], ["F", "4i", 0.111, 0, 0.7727], ["F", "4i", 0.4069, 0, 0.1931], ["F", "8j", 0.1172, 0.1695, 0.242]], "relaxed_in": "r²SCAN", "starting_structure": "a calculated one from the Alexandria database", "slab": {"atoms": 55, "thickness_A": 23.2, "surface_cell": {"a": 4.68, "b": 7.48, "gamma": 90.0}}}, "values": {"surface_energy_J_per_m2": 0.57, "ionisation_energy_eV": 6.8, "electron_affinity_eV": 0.5, "ionisation_energy_hse06_eV": 7.85, "electron_affinity_hse06_eV": 0.14, "filled_surface_states_above_valence_top_eV": 0.12, "tensile_surface_stress_averaged_over_directions_N_per_m": 0.4, "outer_atoms_move_out_from_slab_middle_A": {"Sr": -0.22}}, "ground_state": {"method": "r²SCAN", "program": "dft", "energy_above_hull_meV_per_atom": 22, "magnetic_order": "none"}, "notes_on_the_results": {"notes": ["The gap is wider than any in our tests, so the band edges may be off by more than in those."]}, "run_times": {"this_property": ["The learned potential PET-OMat, first guess at the structure, which DFT may not use (11 atoms): 8 s on 4 vCPUs (Intel Xeon).", "The learned potential PET-OMat, screening and relaxations of candidate slabs, 3 runs (at most 128 atoms): from 66 s (1 face) to 5.4 min (12 faces) on 16 vCPUs (AMD EPYC), summing to 7.7 min.", "r²SCAN relaxation in a fixed cell, 6 runs (cell with vacuum): from 9 s (33 atoms, 8 k-points, 5 steps) to 73 s (55 atoms, 8 k-points, 5 steps) on 16 vCPUs, summing to 2.6 min.", "r²SCAN single point, 5 runs (cell with vacuum): from 7 s (33 atoms, 15 k-points) to 26 s (55 atoms, 15 k-points) on 16 vCPUs, summing to 67 s.", "r²SCAN single point, 7 runs: from 8 s (11 atoms, 63 k-points) to 31 s (33 atoms, 9 k-points, cell with vacuum) on 4 vCPUs (Intel Xeon), summing to 2.0 min.", "r²SCAN single point with band energies, 3 runs (55 atoms, cell with vacuum): from 22 s (15 k-points, bands at 22 k-points) to 41 s (9 k-points, bands at 13 k-points) on 16 vCPUs, summing to 92 s.", "r²SCAN single point with band energies, 2 runs (11 atoms, bands at 1 k-point): 6 s (36 k-points) and 6 s (45 k-points) on 4 vCPUs (Intel Xeon).", "HSE06 single point with band energies (11 atoms, 36 k-points, bands at 1 k-point): 5 s on 16 vCPUs (AMD EPYC).", "HSE06 single point, 3 runs (33 atoms, cell with vacuum): from 14 s (6 k-points) to 32 s (4 k-points) on 16 vCPUs, summing to 62 s.", "Together these used 3.9 vCPU-hours.", "These runs were for 3 cuts of its faces together."]}}